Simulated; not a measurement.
{"property": "capture of carriers at a defect's level", "host": "4H-SiC", "formula": "SiC", "space_group": "P6_3mc", "defect": "P on a site of C next to vanadium (V, which isn't a vacancy) on a site of Si", "symbol": "P_C–V_Si", "level": "(+2/+1)", "lies_on": "the quasi-cubic site of C and the quasi-cubic site of Si", "series": ["Capture at the levels of P_C–V_Si in 4H-SiC", "Capture at the (+2/+1) level of P_C in 4H-SiC, alone and with a neighbouring defect", "Capture at the (+2/+1) level of V_Si in 4H-SiC, alone and with a neighbouring defect"], "method": "Every value is calculated by DFT, and not measured, in our plane-wave PAW DFT code. Each is under its method's name: the screened hybrid HSE06; DD-r²SCAN, which is r²SCAN with a share of 1/ε∞ = 0.151 of unscreened exact exchange; the middle-range hybrid HISS; or plain r²SCAN, whose gap is too narrow. The cell has 160 sites, on r²SCAN's lattice, with a shifted 2×2×2 k-mesh and smooth cutoffs centred on 390 eV (HSE06, DD-r²SCAN, HISS and r²SCAN). Each charge's start came from a search of many sites, shapes and spins in r²SCAN and HSE06, on an earlier build. HSE06 relaxed those starts. To find two states that a downhill path joins, one charge's structure is then given the other charge and relaxed. Each method relaxed both states at those spins, and followed each along the line through the minima, with closed shells kept unpolarised. Lower electronic states were searched for at both minima's structures, and not at the other points. The points take a looser SCF tolerance than the default, which moved a test's energy by under 0.2 meV. Where the carrier leaves its orbital on the defect, the difference of the two curves is extended as a straight line. Levels have Kumagai and Oba's correction (Phys. Rev. B 89, 195205), and count from that method's own band edges. The ions beyond the cell are added, as a second vibration that a point charge displaces, to the relaxation energies, Huang–Rhys factors, light, barriers and cross-sections. Cross-sections follow Alkauskas, Yan and Van de Walle (Phys. Rev. B 90, 075202), on each method's anharmonic curves. All take HSE06's electron–phonon coupling with the bands within 26 meV of the edge, uncorrected for the cell's charge, and a point charge's Sommerfeld factor at HSE06's harmonic mean mass. That analysis is by our own code. There is no spin–orbit coupling, dispersion term, vibrational entropy or narrowing of the gap by vibrations.", "lab_check": {"result": "This kind missed most of the marks that were set before it was compared with measurements. Only its levels passed. The figures are HSE06's, mostly for Si, Ge and GaN, and no gate oxide or silicon nitride was checked.", "levels": "Passed in HSE06 and DD-r²SCAN, and missed in the other two. 55 of 57 were found, and missed by 0.13 eV on average (10% of the gap), and by up to 0.67. DD-r²SCAN's missed by 0.13, HISS's by 0.18 and r²SCAN's by 0.28. Differences within a host missed by 0.14 eV, which is 90% of their mean size, though those over 0.2 eV had the right sign in 93% of pairs. The only three in oxides (Ga₂O₃ and ZnO) were all about 0.4 eV too shallow (34 to 71% of their depth). HSE06's gaps of GaN and AlN are 8% too narrow, and the other hybrids' 5 to 16% too wide. Oxides' gaps may be further off.", "relaxation_energies": "Missed. 20 were too large by 0.17 eV on average (53% of the measured mean), as an offset and not a factor, and the other hybrids' were larger still. In GaN about 0.07 eV of that comes from how the measured ones are defined. Changes within a host were good to 28%, and those over 0.1 eV had the right sign in 96% of pairs. Ten phonon energies were 37% too low, largely as they leave out the ions beyond the cell.", "light": "Missed. All 16 energies were too low, by 0.45 eV on average (17%; DD-r²SCAN's missed by 12% and HISS's by 11%) and by up to 1.3 in ZnO, though changes over 0.2 eV within a host all had the right sign. Ten widths in GaN were within 11% on average, but their order was unreliable.", "cross_sections": "Missed badly. 30 of 44 got a value. The 16 that release under three times their relaxation energy were off by a median factor of 10, and by up to 10⁵. The other 14 were off by a median factor of about 6,000, and by up to 10¹⁰ or more, nearly all too low, as were all 7 at attractive centres.", "barriers": "Missed. The cross-sections' own had a value for only 11, which missed by 0.02 eV on average, or as much as their size. Of the 16 classical barriers on the curves, 8 were under 0.1 eV, and the rest were 0.12 to 2.3 eV. So a high barrier or a small cross-section here doesn't show that the real capture is slow."}, "known_error": "A random sample, of 69 levels of 25 defects, was repeated in HSE06 in a cell about twice as large, at one k-point. In gaps over 2 eV the levels moved by 0.3% of the gap on average, the relaxation energies by 1.5% of their mean and the barriers by 5% of theirs. In narrower gaps those were 1.3%, 7% and 27%, the last mostly in a few cases. Cross-sections typically moved under twofold, but at worst by over 10⁵ (in Ge). By the later, fuller set of those repeats, about one in nine distances between the minima, and one in seven Huang–Rhys factors, moved by 10% or more. Searching 26 crossings in all coordinates changed their barriers by about 20% of their mean, and lowered 5 by over 0.1 eV. In a small cell, VASP's HSE06 repeated 172 sums of the two relaxation energies to 0.3% of their mean in the wider gaps, and to 0.5% in the narrower. In one more it ended in another electronic state, and was 55% higher. A barrier that rests on an extended curve is rough. Searching 61 defects again, with three times the random moves, found a lower state at 7 of their 183 stable charges (4%).", "definitions": "Q is the mass-weighted distance along the straight line from the higher charge's minimum (x = 0) to the lower's (x = 1). A charge's relaxation energy is its energy at the other's structure above its own minimum. Its phonon energy is from the cell's curvature along Q about that minimum, and its Huang–Rhys factor counts the phonons in its relaxation. A barrier on the curves is the least classical energy at which the two states meet, with the carrier at its band's edge. Tunnelling or a crossing off the line can make a real activation energy far lower, and a repulsive centre's field adds to it. Marcus's is (released − λ)²/4λ, for the mean relaxation energy λ, where the two are within twofold. A capture is inverted if it releases more than the final charge's relaxation energy. Light's energies are vertical ones, between the level and that band's edge. They're given where they lie in the gap and both charges keep the carrier on the defect, and don't show that it glows. A width is at half height, for a Gaussian. It takes one vibration along the line for all those in the cell, and so is narrower than they would give wherever soft and stiff ones both take part. A cross-section is for direct capture by many phonons alone, into one final structure, and is the coefficient over √(3kT/m), with the density-of-states mass. It leaves out capture through excited or hydrogen-like states, other vibrations, Auger capture and light, so a real one can be far larger. The carrier is taken to be in its band, though many oxides trap holes by themselves. A host's atom between the sites, with an empty site beside it, has sometimes just swung aside by about 1 Å, with its bonds whole. A small v is a vacancy.", "band_gap_eV": {"HSE06": 3.14, "DD-r²SCAN": 3.5, "HISS": 3.68, "r²SCAN": 2.61}, "level_above_valence_band_eV": {"HSE06": 0.66, "DD-r²SCAN": 0.77, "HISS": 0.61, "r²SCAN": 0.53}, "distance_between_the_minima_u½Å": {"HSE06": 0.97, "DD-r²SCAN": 0.97, "HISS": 1.0, "r²SCAN": 0.92}, "longest_move_of_an_atom_Å": {"HSE06": 0.1, "DD-r²SCAN": 0.1, "HISS": 0.1, "r²SCAN": 0.1}, "part_of_each_relaxation_energy_from_ions_beyond_the_cell_eV": 0.09, "states": [{"charge": 2, "net_spin_μB": 0, "structure_in_HSE06": "One P lies on a 4-fold site of C, with 3 Si at 2.18 to 2.19 Å and 1 V at 2.35 Å. One V lies 0.74 Å from a 4-fold site of Si, with 4 C at 1.89 to 2.30 Å, 1 P at 2.35 Å and 3 Si at 2.62 Å. Those two atoms are 2.35 Å apart.", "relaxation_energy_eV": {"HSE06": 0.39, "DD-r²SCAN": 0.39, "HISS": 0.44, "r²SCAN": 0.35}, "phonon_energy_meV": {"HSE06": 53, "DD-r²SCAN": 53, "HISS": 54, "r²SCAN": 51}, "Huang_Rhys_factor": {"HSE06": 6.5, "DD-r²SCAN": 6.5, "HISS": 7.1, "r²SCAN": 5.8}}, {"charge": 1, "net_spin_μB": 1, "structure_in_HSE06": "One P lies on a 4-fold site of C, with 3 Si at 2.17 to 2.18 Å and 1 V at 2.31 Å. One V lies 0.65 Å from a 4-fold site of Si, with 4 C at 1.89 to 2.40 Å, 1 P at 2.31 Å and 1 Si at 2.63 Å. Those two atoms are 2.31 Å apart.", "relaxation_energy_eV": {"HSE06": 0.41, "DD-r²SCAN": 0.42, "HISS": 0.46, "r²SCAN": 0.37}, "phonon_energy_meV": {"HSE06": 54, "DD-r²SCAN": 54, "HISS": 55, "r²SCAN": 53}, "Huang_Rhys_factor": {"HSE06": 6.8, "DD-r²SCAN": 6.8, "HISS": 7.4, "r²SCAN": 6.0}}], "electron_capture": {"reaction": "P_C–V_Si(+2) + e⁻ → P_C–V_Si(+1)", "centre": "attractive", "energy_released_eV": {"HSE06": 2.48, "DD-r²SCAN": 2.73, "HISS": 3.08, "r²SCAN": 2.07}, "barrier_rests_on_an_extended_curve_in": "HSE06, DD-r²SCAN, HISS and r²SCAN", "barrier_on_the_curves_eV": {"HSE06": "over 2.5", "DD-r²SCAN": "over 2.5", "HISS": "over 2.5"}, "Marcus's_barrier_eV": {"HSE06": "over 2.5", "DD-r²SCAN": "over 2.5", "HISS": "over 2.5", "r²SCAN": 2.06}, "emitted_light_eV": {"HSE06": 2.07, "DD-r²SCAN": 2.32, "HISS": 2.62, "r²SCAN": 1.71}, "its_width_at_0_K_eV": {"HSE06": 0.4, "DD-r²SCAN": 0.4, "HISS": 0.42, "r²SCAN": 0.38}, "absorbed_light_that_frees_the_carrier_eV": {"HSE06": 2.88, "DD-r²SCAN": 3.13, "HISS": 3.51, "r²SCAN": 2.42}, "doubts_on_the_cross_section": "In HSE06 the capture releases over three times its relaxation energy, where one vibration gives far too little, and other routes usually take over. The coupling along the line is very weak, as it is where symmetry forbids it, so other vibrations, or a band just past the edge, may carry the capture. An attractive centre often captures much faster through its hydrogen-like states.", "direct_multiphonon_cross_section_at_300_K_cm²": {"HSE06": "under 1e-24", "DD-r²SCAN": "under 1e-24", "HISS": "under 1e-24", "r²SCAN": "under 1e-24"}, "in_HSE06": {"coupling_eV_per_u½Å": 0.0015, "coupling_taken_at": "P_C–V_Si(+1)", "Sommerfeld_factor_at_300_K": 19.0}}, "hole_capture": {"reaction": "P_C–V_Si(+1) + h⁺ → P_C–V_Si(+2)", "centre": "repulsive", "energy_released_eV": {"HSE06": 0.66, "DD-r²SCAN": 0.77, "HISS": 0.61, "r²SCAN": 0.53}, "barrier_on_the_curves_eV": {"HSE06": 0.05, "HISS": 0.02, "r²SCAN": 0.03}, "Marcus's_barrier_eV": {"HSE06": 0.04, "DD-r²SCAN": 0.08, "HISS": 0.01, "r²SCAN": 0.02}, "emitted_light_eV": {"HSE06": 0.26, "DD-r²SCAN": 0.37, "HISS": 0.17, "r²SCAN": 0.19}, "absorbed_light_that_frees_the_carrier_eV": {"HSE06": 1.07, "DD-r²SCAN": 1.18, "HISS": 1.07, "r²SCAN": 0.9}, "direct_multiphonon_cross_section_at_300_K_cm²": {"HSE06": 1.5e-18, "DD-r²SCAN": 9e-19, "r²SCAN": 1.8e-18}, "its_range_among_the_hybrids_in_decades": 0.2, "in_HSE06": {"coupling_eV_per_u½Å": 0.068, "coupling_taken_at": "P_C–V_Si(+1)", "Sommerfeld_factor_at_300_K": 0.0028, "coefficient_at_300_K_cm³_per_s": 1.4e-11, "cross_section_cm²": {"150 K": 2.1e-19, "450 K": 4.1e-18}, "its_activation_energy_near_300_K_eV": 0.07}}, "agreement_between_methods": {"the_level_lies": {"in the gap's lower half": "HSE06, DD-r²SCAN, HISS and r²SCAN"}, "the_lower_barrier_on_the_curves_is": {"the hole's": "HSE06, DD-r²SCAN, HISS and r²SCAN"}, "the_electron's_capture_is": {"inverted": "HSE06, DD-r²SCAN, HISS and r²SCAN"}, "the_hole's_capture_is": {"inverted": "HSE06, DD-r²SCAN, HISS and r²SCAN"}, "range_of_λ_among_the_hybrids_as_percent_of_its_mean": 10}, "atoms_in_HSE06": {"orbital_that_takes_the_carrier": "By Löwdin's projections at x = 0.5 and one k-point, which can make like atoms differ, it has 75% on V1 (mostly d), and 1% on the half of the atoms that is furthest from the defect.", "bonds_and_near_distances_that_change_most_Å_from_+2_to_+1": ["C4–V1 2.303 → 2.396", "C2–V1 1.890 → 1.961", "C1–V1 1.890 → 1.961", "Si5–V1 2.621 → 2.689", "Si4–V1 2.621 → 2.688", "Si5–C2 1.922 → 1.862"], "columns": "atom | place at x = 0, in Å from the defect's middle | move to x = 1, in Å | moments at x = 0 and 1, in μB | Bader charges likewise", "nearest_atoms": ["P1 | 0.00 0.00 1.17 | 0.01 0.00 0.05 | 0.00 0.01 | -1.77 -1.84", "V1 | 0.00 0.00 -1.17 | 0.05 0.03 0.09 | 0.00 0.90 | 1.64 1.58", "C1 | 0.00 -1.89 -1.08 | -0.01 -0.04 -0.04 | 0.00 0.01 | -2.38 -2.57", "C2 | -1.64 0.94 -1.08 | -0.04 0.02 -0.04 | 0.00 0.01 | -2.38 -2.57", "C3 | 1.64 0.95 -1.08 | 0.05 0.03 -0.01 | 0.00 -0.03 | -2.38 -2.49", "Si1 | 0.00 1.97 2.12 | 0.00 0.01 0.01 | 0.00 0.00 | 2.78 2.79", "Si2 | 1.71 -0.98 2.12 | 0.00 0.00 0.01 | 0.00 0.00 | 2.78 2.79", "Si3 | -1.71 -0.98 2.12 | 0.00 0.00 0.00 | 0.00 0.00 | 2.78 2.78", "C4 | 0.00 0.00 -3.48 | -0.01 0.00 -0.01 | 0.00 0.01 | -2.76 -2.78", "Si4 | 0.00 -1.87 -3.01 | -0.01 0.00 0.02 | 0.00 0.02 | 2.83 2.85", "Si5 | -1.62 0.94 -3.01 | 0.00 0.00 0.02 | 0.00 0.02 | 2.83 2.85"]}, "curves_in_HSE06": {"columns": "x | Q in u½Å | the cell's energy in eV above its own minimum, of P_C–V_Si(+2) | of P_C–V_Si(+1). Brackets mark a point that the curve leaves out, as one charge's electrons are changing their state there or before it, and a dash one that wasn't obtained.", "points": ["-2.84 | -2.77 | 2.593 | –", "-2.09 | -2.03 | 1.399 | –", "-1.37 | -1.34 | 0.603 | –", "-0.67 | -0.65 | 0.143 | (0.767)", "0.00 | 0.00 | 0.000 | 0.326", "0.25 | 0.24 | 0.019 | 0.184", "0.50 | 0.49 | 0.077 | 0.082", "0.75 | 0.73 | 0.173 | 0.020", "1.00 | 0.97 | 0.305 | 0.000", "1.65 | 1.61 | 0.821 | 0.140", "2.35 | 2.29 | 1.633 | 0.598", "3.07 | 2.99 | 2.733 | 1.397", "3.84 | 3.73 | 4.180 | 2.597"]}, "host_crystal": {"primitive_cell_Å": ["3.0779 0.0000 0.0000", "-1.5390 2.6655 0.0000", "0.0000 0.0000 10.0772"], "supercell_matrix": [[0, 4, 0], [2, -1, -1], [-5, -2, 0]], "nearest_image_Å": 12.3, "means_over_directions_in_r²SCAN": {"optical_permittivity": 6.64, "static_permittivity": 10.0, "mean_longitudinal_optical_phonon_meV": 121}, "masses_of_one_band_and_valley_in_HSE06": {"electron": {"density_of_states": 0.35, "harmonic_mean": 0.34}, "hole": {"density_of_states": 1.6, "harmonic_mean": 0.68}}}, "run_times": ["HSE06 relaxation and search for lower electronic states in our DFT code, 3 runs (160 atoms): 24 to 38 s each on one H100.", "HSE06 in our DFT code: both charges' relaxations, the points of both curves, and the searches for lower electronic states (160 atoms): 254 s on one H100.", "HSE06 relaxation of the perfect supercell, and band edges in the primitive cell, in our DFT code (160 atoms): 12 s on one H200.", "HSE06 electron–phonon couplings with the band edges in our DFT code (160 atoms): 83 s on one H100.", "DD-r²SCAN in our DFT code: both charges' relaxations, the points of both curves, and the searches for lower electronic states (160 atoms): 212 s on one H100.", "DD-r²SCAN relaxation of the perfect supercell, and band edges in the primitive cell, in our DFT code (160 atoms): 15 s on one H100.", "HISS in our DFT code: both charges' relaxations, the points of both curves, and the searches for lower electronic states (160 atoms): 241 s on one H100.", "HISS relaxation of the perfect supercell, and band edges in the primitive cell, in our DFT code (160 atoms): 33 s on one H200.", "r²SCAN in our DFT code: both charges' relaxations, the points of both curves, and the searches for lower electronic states (160 atoms): 1,122 s on 32 vCPUs (AMD EPYC 9755).", "r²SCAN relaxation of the perfect supercell, and band edges in the primitive cell, in our DFT code (160 atoms): 17 s on 32 vCPUs (AMD EPYC)."]}